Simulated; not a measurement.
{"material": "amorphous SiO₂/largely crystalline HfO₂ with an oxide layer of 75% Ta and 25% Dy", "family": "dipole layers between amorphous silica and largely crystalline hafnia", "design": {"dopant": "Dy", "codopant": "Ta", "share": 75}, "added_cations_1e14_per_cm2": {"Dy": 1.81, "Ta": 5.44}, "method": "Learned potentials made this structure. NEP89 quenched the two films, and PET-MAD relaxed them, and then, with every mass set to 25 u, melted the middle of the stack at 5000 K, held it at 3200 K for 4.5 ps, cooled it to 1400 K in 9 ps and then to 100 K, and relaxed it. r²SCAN in our DFT code at 500 eV (PAW, Γ point, dipole correction) then relaxed it for up to 12 steps, towards 0.12 eV/Å. Atoms tagged 0 stayed where the potentials put them, and those tagged 2 moved as one body. The undoped stacks' and crystalline oxides' values were calculated beforehand in our DFT code, with the same PAW files. A threshold shift is the vacuum step of a blank, which is the same stack with a layer of HfO₂, less this stack's. The learned potential is poor for open 4f shells, so it melted Y in place of Dy, and only the DFT relaxation tells the two apart. There Dy is trivalent, with its 4f electrons held in the core, so their levels are left out of the gap.", "check_against_measurements": "This method missed its check: for six elements, differences between mean shifts were 0.32 V off, where 0.25 was allowed and predicting no change gives 0.44. That supports a large change's direction, and not its size. The other quantities are unchecked. Measured with Dy alone, in other stacks: about −0.25 V from a 1 nm cap, of which an unknown share reached the interface (Van Elshocht et al., Journal of Vacuum Science and Technology B 27, 209, 2009).", "limits": "There is no silicon channel, gate metal or fixed charge, and the layer was put at the interface by hand. The potentials have no explicit long-range electrostatics. PET-MAD's energies favour large dipoles more than r²SCAN's do, so it probably exaggerates differences between layers. The slab's free faces can set its gap. The melt's height is fixed by an assumed volume for each oxide, which the added thickness mostly repeats.", "note": "This is one small glass. Its step scatters from glass to glass by 0.6 to 1.2 V, depending on the layer, so only the mean of many is a prediction. A state's shares are as our DFT code divides it among the atoms, and another division would give other shares.", "caution": "Some of these results are doubtful; see the notes after them.", "zero_of_the_shifts": "The blank only adds HfO₂ to HfO₂, which should shift nothing, yet its vacuum step lies 0.26 ± 0.05 V from that of the stack with no layer, for an unknown cause. So the zero of these shifts is unsure by about that much, and those from the blank were mostly more negative than the measured ones. This layer's mean shift is negative from the blank and positive from the stack with no layer, so the calculation doesn't show which way it moves a threshold.", "threshold_shift_of_all_cells_V": {"mean": -0.129, "standard_error": 0.079, "cells": 127, "mean_from_the_stack_with_no_layer": 0.136}, "r2SCAN": {"vacuum_step_hafnia_less_silica_eV": -1.266, "slab_gap_eV": 3.822, "highest_filled_state_shares": {"O": 0.96, "Si": 0.0, "Hf": 0.02, "Ta": 0.02, "Dy": 0.0}, "lowest_empty_state_shares": {"O": 0.33, "Si": 0.01, "Hf": 0.01, "Ta": 0.64, "Dy": 0.0}, "threshold_shift_V": -0.024, "largest_force_left_eV_per_angstrom": 0.191, "dopants": {"Dy": {"effective_coordination_number": 4.85, "oxygen_bond_angstrom": 2.217, "share_of_its_oxygens_on_Si": 0.1, "share_of_its_oxygens_on_Hf": 0.5}, "Ta": {"effective_coordination_number": 4.69, "oxygen_bond_angstrom": 1.917, "share_of_its_oxygens_on_Si": 0.24, "share_of_its_oxygens_on_Hf": 0.44}}, "Si_O_Si_bridges": 44, "oxygens_on_one_Si": 8, "O_O_bonds": 0}, "structure_from_the_learned_potentials": {"cell_angstrom": [10.5, 10.5, 30.0], "elements": "O O O Si O Si Si Si Si O O O Si O O Si O O Si O Si O O Si O Si O Si O Si O O O O O Si O O Si O Si O O O O O O Si O O O O O O O Si O Si Si Si Si O Si O O O O O Si O O O O Hf O Hf Hf O O O O O O O O O Hf Hf O O O Hf O Hf O O O O Hf O Hf O O O Hf O Hf Hf O O O O Hf Hf Hf O Hf Hf O Hf O O O Hf Hf Hf O O O Hf O Hf O O O O O O O O Hf O O O O Ta O O O O Dy O O Ta O O O O Ta O Ta O O O Ta O O Ta O Dy", "tags": "10100111100101111100001100001000111111010101001000010001111010110101010022122122122221112121112222212211211121221221111211112212122111212111122211111111111111111111111111", "positions_angstrom": [[10.164, 5.979, 11.482], [8.64, 5.703, 7.772], [2.324, 9.837, 9.294], [5.654, 4.928, 6.962], [6.681, 10.021, 9.071], [6.203, 1.029, 9.323], [1.116, 6.822, 14.469], [0.134, 7.525, 11.738], [1.504, 4.768, 9.438], [6.353, 4.644, 8.408], [8.553, 8.902, 7.653], [9.182, 9.959, 18.817], [1.719, 0.686, 8.753], [3.078, 4.914, 13.072], [8.328, 4.511, 10.194], [8.464, 0.975, 10.954], [5.135, 1.048, 10.554], [8.226, 5.314, 15.947], [2.967, 1.622, 6.183], [2.766, 3.223, 5.872], [8.082, 9.222, 9.151], [2.188, 3.916, 8.241], [7.891, 7.806, 9.881], [0.666, 2.541, 11.035], [8.873, 7.211, 5.624], [7.969, 4.474, 8.618], [9.904, 9.843, 5.612], [2.728, 4.519, 6.826], [9.21, 8.338, 12.004], [0.227, 0.651, 6.153], [0.451, 7.987, 6.994], [4.494, 1.259, 5.69], [4.329, 3.551, 11.28], [9.022, 10.234, 10.028], [8.736, 4.21, 12.961], [2.522, 8.318, 9.69], [1.532, 1.548, 10.119], [6.3, 8.44, 11.83], [8.563, 2.838, 6.23], [9.799, 1.791, 11.471], [8.208, 5.837, 6.201], [2.61, 5.306, 10.493], [2.876, 1.287, 7.778], [2.164, 3.188, 14.857], [8.455, 3.114, 7.844], [5.592, 3.574, 6.096], [0.984, 7.678, 13.1], [9.53, 8.482, 6.44], [0.432, 0.506, 7.769], [6.58, 5.996, 6.153], [1.726, 0.815, 5.491], [1.14, 7.98, 10.541], [4.114, 5.325, 7.087], [0.811, 6.047, 8.78], [7.326, 1.817, 5.815], [7.736, 7.772, 11.502], [1.292, 3.124, 12.405], [1.779, 4.123, 13.609], [4.788, 7.802, 11.9], [1.43, 6.865, 7.528], [3.742, 5.035, 11.615], [1.761, 5.754, 6.377], [8.759, 5.15, 11.632], [0.39, 3.815, 10.097], [8.563, 4.352, 5.545], [4.258, 8.22, 13.36], [5.712, 1.647, 7.929], [3.816, 8.251, 10.662], [5.797, 2.002, 6.358], [7.624, 6.251, 12.005], [2.737, 7.598, 8.158], [9.898, 2.016, 5.849], [8.192, 2.998, 22.695], [9.666, 9.997, 24.08], [1.543, 10.073, 18.726], [9.668, 2.997, 24.08], [1.828, 8.247, 22.977], [6.859, 8.2, 20.912], [0.462, 4.745, 24.448], [2.942, 6.497, 22.692], [6.749, 2.927, 15.546], [5.663, 6.499, 22.498], [8.521, 1.248, 24.508], [3.269, 4.747, 24.506], [8.19, 6.5, 22.696], [4.363, 4.773, 20.275], [5.62, 3.244, 20.375], [8.005, 1.163, 19.12], [0.461, 8.248, 24.451], [0.373, 4.657, 16.967], [5.662, 9.997, 22.499], [2.788, 8.436, 18.914], [1.531, 1.35, 16.582], [8.154, 8.087, 19.273], [0.415, 2.996, 22.492], [5.71, 1.247, 24.455], [2.944, 2.997, 22.692], [8.521, 8.249, 24.509], [4.416, 2.996, 24.082], [7.016, 1.017, 17.241], [7.079, 1.248, 22.984], [3.268, 1.248, 24.505], [1.609, 2.768, 18.657], [8.48, 10.086, 15.128], [7.08, 4.748, 22.982], [5.306, 4.453, 17.151], [5.524, 6.328, 20.431], [0.206, 10.032, 20.313], [0.412, 9.996, 22.493], [9.573, 2.527, 18.466], [0.413, 6.498, 22.493], [8.522, 4.75, 24.508], [7.313, 9.623, 16.518], [7.077, 8.249, 22.985], [1.831, 4.746, 22.977], [8.196, 7.874, 17.136], [0.44, 6.632, 20.273], [2.891, 1.257, 18.269], [1.004, 4.716, 20.743], [4.412, 9.997, 24.083], [9.649, 8.26, 20.645], [5.854, 8.477, 15.683], [6.908, 2.974, 18.797], [9.707, 6.271, 16.953], [1.83, 1.248, 22.976], [9.666, 6.498, 24.08], [9.505, 1.27, 20.612], [5.71, 4.747, 24.452], [4.481, 2.356, 18.922], [4.413, 6.496, 24.082], [5.665, 2.996, 22.498], [5.496, 9.745, 20.351], [6.881, 4.771, 20.919], [3.989, 10.279, 19.182], [3.268, 8.247, 24.504], [1.668, 8.326, 20.816], [0.461, 1.248, 24.448], [6.603, 1.143, 20.708], [9.357, 6.351, 18.978], [6.574, 6.701, 18.802], [0.428, 2.787, 20.315], [2.94, 9.998, 22.693], [8.19, 9.998, 22.696], [5.709, 8.247, 24.457], [0.756, 5.261, 14.11], [3.917, 8.326, 15.294], [3.955, 1.504, 13.419], [0.103, 7.34, 15.592], [1.408, 7.023, 18.586], [6.739, 9.623, 18.801], [6.288, 6.352, 16.685], [3.816, 7.972, 17.195], [9.667, 2.488, 15.519], [5.146, 2.124, 12.147], [7.743, 0.667, 12.34], [3.134, 9.963, 15.312], [4.326, 7.989, 20.22], [7.47, 1.837, 9.984], [2.521, 1.267, 14.861], [6.408, 3.106, 13.001], [5.688, 2.663, 17.206], [4.094, 1.671, 16.551], [2.62, 6.96, 15.039], [6.054, 5.534, 14.514], [7.338, 4.293, 14.419], [1.608, 1.246, 20.839], [1.086, 0.732, 13.916], [0.222, 2.822, 16.992], [4.85, 6.182, 11.672], [9.349, 1.019, 13.913]]}, "structure_after_r2SCAN": {"cell_angstrom": [10.5, 10.5, 30.0], "elements": "O O O Si O Si Si Si Si O O O Si O O Si O O Si O Si O O Si O Si O Si O Si O O O O O Si O O Si O Si O O O O O O Si O O O O O O O Si O Si Si Si Si O Si O O O O O Si O O O O Hf O Hf Hf O O O O O O O O O Hf Hf O O O Hf O Hf O O O O Hf O Hf O O O Hf O Hf Hf O O O O Hf Hf Hf O Hf Hf O Hf O O O Hf Hf Hf O O O Hf O Hf O O O O O O O O Hf O O O O Ta O O O O Dy O O Ta O O O O Ta O Ta O O O Ta O O Ta O Dy", "tags": "10100111100101111100001100001000111111010101001000010001111010110101010022122122122221112121112222212211211121221221111211112212122111212111122211111111111111111111111111", "positions_angstrom": [[10.1, 5.941, 11.45], [8.64, 5.703, 7.772], [2.288, 9.822, 9.303], [5.654, 4.928, 6.962], [6.681, 10.021, 9.071], [6.165, 1.004, 9.317], [0.996, 6.495, 14.419], [0.114, 7.456, 11.742], [1.481, 4.749, 9.44], [6.353, 4.644, 8.408], [8.553, 8.902, 7.653], [8.608, 9.311, 18.521], [1.719, 0.686, 8.753], [3.149, 4.614, 13.096], [8.278, 4.497, 10.188], [8.479, 0.903, 10.891], [5.013, 0.924, 10.468], [8.142, 4.652, 15.948], [2.967, 1.622, 6.183], [2.766, 3.223, 5.872], [8.082, 9.222, 9.151], [2.188, 3.916, 8.241], [7.889, 7.835, 9.926], [0.595, 2.508, 10.967], [8.873, 7.211, 5.624], [7.969, 4.474, 8.618], [9.904, 9.843, 5.612], [2.728, 4.519, 6.826], [9.218, 8.332, 12.044], [0.227, 0.651, 6.153], [0.451, 7.987, 6.994], [4.494, 1.259, 5.69], [4.468, 3.541, 11.202], [9.092, 10.26, 9.885], [8.656, 4.069, 12.861], [2.512, 8.306, 9.692], [1.509, 1.542, 10.086], [6.251, 8.387, 11.871], [8.563, 2.838, 6.23], [9.723, 1.806, 11.398], [8.208, 5.837, 6.201], [2.56, 5.219, 10.558], [2.876, 1.287, 7.778], [2.039, 2.842, 14.77], [8.455, 3.114, 7.844], [5.592, 3.574, 6.096], [0.901, 7.5, 13.149], [9.53, 8.482, 6.44], [0.432, 0.506, 7.769], [6.58, 5.996, 6.153], [1.726, 0.815, 5.491], [1.158, 7.939, 10.589], [4.114, 5.325, 7.087], [0.811, 6.047, 8.78], [7.326, 1.817, 5.815], [7.716, 7.775, 11.543], [1.35, 2.96, 12.293], [1.792, 3.859, 13.558], [4.744, 7.737, 11.885], [1.43, 6.865, 7.528], [3.743, 4.929, 11.63], [1.761, 5.754, 6.377], [8.69, 5.115, 11.633], [0.337, 3.801, 10.049], [8.563, 4.352, 5.545], [4.134, 8.093, 13.324], [5.712, 1.647, 7.929], [3.831, 8.227, 10.624], [5.797, 2.002, 6.358], [7.611, 6.253, 12.028], [2.737, 7.598, 8.158], [9.898, 2.016, 5.849], [7.586, 2.314, 22.504], [9.06, 9.313, 23.888], [0.963, 9.469, 18.509], [9.061, 2.313, 23.888], [1.222, 7.563, 22.785], [6.279, 7.498, 20.733], [-0.145, 4.061, 24.256], [2.335, 5.813, 22.501], [6.466, 2.367, 15.466], [5.056, 5.815, 22.307], [7.914, 0.564, 24.317], [2.663, 4.063, 24.315], [7.584, 5.816, 22.505], [3.806, 4.111, 20.055], [5.055, 2.583, 20.195], [7.458, 0.549, 18.947], [-0.145, 7.564, 24.259], [0.12, 4.028, 16.812], [5.055, 9.313, 22.307], [2.214, 7.874, 18.747], [1.107, 0.874, 16.267], [7.599, 7.362, 19.122], [-0.191, 2.312, 22.3], [5.104, 0.563, 24.264], [2.338, 2.313, 22.5], [7.915, 7.565, 24.317], [3.809, 2.312, 23.891], [6.583, 0.366, 17.066], [6.473, 0.564, 22.792], [2.662, 0.564, 24.314], [1.111, 2.066, 18.48], [8.358, 9.439, 15.12], [6.474, 4.064, 22.791], [4.918, 3.911, 16.932], [4.962, 5.665, 20.211], [-0.361, 9.392, 20.089], [-0.194, 9.312, 22.302], [9.087, 1.882, 18.202], [-0.193, 5.814, 22.302], [7.916, 4.066, 24.316], [7.16, 9.006, 16.493], [6.471, 7.565, 22.794], [1.224, 4.061, 22.785], [7.925, 7.154, 17.031], [-0.118, 5.96, 20.144], [2.441, 0.662, 18.004], [0.492, 4.044, 20.559], [3.806, 9.313, 23.892], [9.091, 7.625, 20.453], [5.622, 7.864, 15.707], [6.418, 2.349, 18.647], [9.627, 5.766, 16.973], [1.223, 0.564, 22.784], [9.06, 5.814, 23.888], [8.952, 0.611, 20.383], [5.104, 4.062, 24.261], [3.983, 1.717, 18.716], [3.807, 5.812, 23.891], [5.059, 2.312, 22.306], [4.947, 9.08, 20.155], [6.306, 4.108, 20.728], [3.384, 9.692, 19.101], [2.662, 7.563, 24.313], [1.097, 7.66, 20.611], [-0.145, 0.564, 24.256], [6.041, 0.478, 20.524], [8.845, 5.59, 18.909], [6.068, 6.026, 18.599], [-0.103, 2.121, 20.105], [2.334, 9.314, 22.501], [7.583, 9.314, 22.504], [5.103, 7.563, 24.266], [0.699, 4.967, 13.947], [3.718, 7.984, 15.247], [3.794, 1.278, 13.287], [-0.047, 6.878, 15.561], [0.752, 6.419, 18.336], [6.206, 8.935, 18.643], [6.166, 5.677, 16.435], [3.303, 7.674, 17.097], [9.26, 2.045, 15.17], [5.002, 1.968, 12.047], [7.884, 0.241, 12.205], [2.902, 9.62, 15.184], [3.766, 7.331, 19.991], [7.387, 1.796, 10.058], [2.371, 0.92, 14.624], [6.508, 2.461, 12.9], [5.312, 2.135, 16.976], [3.695, 1.209, 16.336], [2.536, 6.553, 14.908], [6.162, 4.868, 14.319], [7.448, 3.633, 14.388], [1.011, 0.566, 20.672], [1.012, 0.355, 13.573], [-0.226, 2.236, 16.761], [4.796, 6.122, 11.682], [9.312, 0.226, 13.803]]}, "notes_on_the_results": {"known_limit": "Where our DFT code holds a lanthanide's 4f shell in the core, it uses pslibrary's PAW files with an added f projector. That projector was set by agreement with VASP, so a repeat in VASP isn't wholly independent. "}, "run_times": ["melt and quench of 2 cells with the learned potential PET-MAD, 64 runs (170 atoms): 2,599 to 6,915 s each on 4 vCPUs (AMD EPYC, Intel Xeon).", "r²SCAN relaxation in our DFT code, 128 runs (170 atoms): 125 to 1,267 s each on 16 vCPUs (AMD EPYC, Intel Xeon).", "HSE06 single point in our DFT code, 4 runs (170 atoms): 543 to 1,200 s each on 16 vCPUs (AMD EPYC, Intel Xeon)."]}